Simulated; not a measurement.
{"formula": "Sc2CuIn", "space_group": "Fm-3m", "property": "Bader charges", "method": {"name": "r²SCAN, with Bader's analysis of the density", "program": "our DFT code", "known_error": "In our tests on over 100 crystals, our DFT code's and VASP's mean charges of an element differed by 0.01 e in the median, and by about 0.3 e at most, in perchlorates, where our DFT code's match a calculation with all the electrons."}, "notes": ["A Bader charge is not an oxidation state: in a salt it's usually smaller, and in an alloy it also counts how the atoms share the space.", "Our own script averages the atoms' charges, and gives any maximum of the density on a bond between two like atoms of a non-metal or metalloid to those atoms.", "Electrons between the atoms, as in an electride, count as an atom's unless the density has a maximum there."], "caution": "The crystal's structure or ground state is in some doubt; see the notes after the results.", "values": {"mean_charges_e": {"Sc": 1.46, "Cu": -1.22, "In": -1.7}, "mean_basin_volumes_Å3": {"Sc": 12.4, "Cu": 23.3, "In": 31.4}}, "structure": {"cell": {"a": 6.83}, "sites": [["Sc", "8c", 0.25, 0.25, 0.25], ["Cu", "4a", 0, 0, 0], ["In", "4b", 0.5, 0.5, 0.5]], "relaxed_in": "r²SCAN", "starting_structure": "a calculated one from the Alexandria database"}, "ground_state": {"method": "r²SCAN", "program": "our DFT code", "energy_above_hull_meV_per_atom": 72, "magnetic_order": "none"}, "notes_on_the_results": {"notes": ["The remaining notes are on the crystal's structure and ground state.", "Another structure of this formula, one from Alexandria in space group P4/mmm, lies 44 meV per atom below the crystal."]}, "run_times": {"this_property": ["Our DFT code, r²SCAN single point with Bader charges (4 atoms, 14×14×14 k-mesh): 14 s on 4 vCPUs (Intel Xeon)."]}}